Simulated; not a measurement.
{"series": "Fluorite oxides with 3 Y on cation sites and 3 V on cation sites, in a cell of 32 formula units, stress-free", "what_changes": "the host", "about": "These values are gathered from the members' own records, and the series may have further members that aren't given here. A pair of members is compared in the methods that have both. The methods disagree on it if two put it in opposite orders, each by more than any stated margin, and it's otherwise too close to tell if one is within that margin. Signs are counted likewise. A percentage is null where the mean size is within the margin. Agreement between methods doesn't show that they're right.", "quantities": [{"quantity": "the monoclinic (P2₁/c) phase's energy over the polar phase's, in meV per formula unit", "methods_and_checks": ["DFT, from structures that the learned potential PET-MAD proposed. Each semilocal functional has its own relaxations, and any other method is a single point on those of r²SCAN+rVV10. The nearest checks against measurements follow, for r²SCAN+rVV10. The tetragonal phase's energy over the monoclinic's at 0 K, against the heats of that change in hot HfO2 and ZrO2: 28% too high on 2 values (mark 30%); the change is 98% off. This missed our marks. Whether the dopants with which one lab found a high remanent polarisation (Y, La, Sr, Ba, Nd, Sm and Er) favour polar over monoclinic HfO2, at 6.25%, more than those with a low one (Al, Ga, In, Mg, Co and Ni): 42 of 42 pairs go the right way. This met our marks. The order within either group wasn't tested. Which way HfO2's phases move with more Y, Sr, Ba, Mg or Ce, against experiment: 5 of 6 go the right way. This met our marks. The wrong one is Mg's."], "members": [{"member": "Hf0.5Zr0.5O2", "note": "Its own record lists a doubt. The cell that is listed as the polar phase is strongly distorted, and lies 28% of the way to the tetragonal phase.", "r²SCAN+rVV10": -8.2, "r²SCAN": -19.2, "PBEsol": -25.7, "LDA": -17.0, "HSE06": -27.6}, {"member": "HfO2", "r²SCAN+rVV10": -14.6, "r²SCAN": -25.7, "PBEsol": -30.6, "LDA": -21.5, "HSE06": -33.1}, {"member": "ZrO2", "note": "Its own record lists a doubt. The cell that is listed as the polar phase is strongly distorted, and lies 28% of the way to the tetragonal phase.", "r²SCAN+rVV10": -4.5, "r²SCAN": -16.5, "PBEsol": -22.4, "LDA": -11.5, "HSE06": -27.1}], "agreement": {"margin": 2.0, "all methods": {"on_each_member's_sign": {"agree": 3, "disagree": 0}, "on_each_pair's_order": {"agree": 2, "disagree": 0, "too_close_to_tell": 1}}, "r²SCAN against r²SCAN+rVV10": {"on_each_member's_sign": {"agree": 3, "disagree": 0}, "on_each_pair's_order": {"agree": 3, "disagree": 0}, "mean_difference": -11.4, "mean_absolute_difference_as_percent_of_the_mean_size": 124.9, "mean_absolute_difference_in_changes_between_members_as_percent_of_their_mean_size": 9.9}, "PBEsol against r²SCAN+rVV10": {"on_each_member's_sign": {"agree": 3, "disagree": 0}, "on_each_pair's_order": {"agree": 3, "disagree": 0}, "mean_difference": -17.1, "mean_absolute_difference_as_percent_of_the_mean_size": 188.3, "mean_absolute_difference_in_changes_between_members_as_percent_of_their_mean_size": 18.8}, "LDA against r²SCAN+rVV10": {"on_each_member's_sign": {"agree": 3, "disagree": 0}, "on_each_pair's_order": {"agree": 3, "disagree": 0}, "mean_difference": -7.57, "mean_absolute_difference_as_percent_of_the_mean_size": 83.2, "mean_absolute_difference_in_changes_between_members_as_percent_of_their_mean_size": 18.8}, "HSE06 against r²SCAN+rVV10": {"on_each_member's_sign": {"agree": 3, "disagree": 0}, "on_each_pair's_order": {"agree": 2, "disagree": 0, "too_close_to_tell": 1}, "mean_difference": -20.2, "mean_absolute_difference_as_percent_of_the_mean_size": 221.6, "mean_absolute_difference_in_changes_between_members_as_percent_of_their_mean_size": 40.6}}}, {"quantity": "the tetragonal (P4₂/nmc) phase's energy over the polar phase's, in meV per formula unit", "methods_and_checks": ["DFT, from structures that the learned potential PET-MAD proposed. Each semilocal functional has its own relaxations, and any other method is a single point on those of r²SCAN+rVV10. The nearest checks against measurements follow, for r²SCAN+rVV10. The tetragonal phase's energy over the monoclinic's at 0 K, against the heats of that change in hot HfO2 and ZrO2: 28% too high on 2 values (mark 30%); the change is 98% off. This missed our marks. Whether the dopants with which one lab found a high remanent polarisation (Y, La, Sr, Ba, Nd, Sm and Er) favour polar over monoclinic HfO2, at 6.25%, more than those with a low one (Al, Ga, In, Mg, Co and Ni): 42 of 42 pairs go the right way. This met our marks. The order within either group wasn't tested. Which way HfO2's phases move with more Y, Sr, Ba, Mg or Ce, against experiment: 5 of 6 go the right way. This met our marks. The wrong one is Mg's."], "members": [{"member": "Hf0.5Zr0.5O2", "note": "Its own record lists a doubt. The cell that is listed as the polar phase is strongly distorted, and lies 28% of the way to the tetragonal phase.", "r²SCAN+rVV10": -30.1, "r²SCAN": -23.6, "PBEsol": -25.2, "LDA": -34.6, "HSE06": -25.7}, {"member": "HfO2", "r²SCAN+rVV10": -19.6, "r²SCAN": -14.5, "PBEsol": -16.0, "LDA": -20.4, "HSE06": -20.5}, {"member": "ZrO2", "note": "Its own record lists a doubt. The cell that is listed as the polar phase is strongly distorted, and lies 28% of the way to the tetragonal phase.", "r²SCAN+rVV10": -45.7, "r²SCAN": -39.9, "PBEsol": -39.2, "LDA": -50.5, "HSE06": -39.3}], "agreement": {"margin": 2.0, "all methods": {"on_each_member's_sign": {"agree": 3, "disagree": 0}, "on_each_pair's_order": {"agree": 3, "disagree": 0}}, "r²SCAN against r²SCAN+rVV10": {"on_each_member's_sign": {"agree": 3, "disagree": 0}, "on_each_pair's_order": {"agree": 3, "disagree": 0}, "mean_difference": 5.8, "mean_absolute_difference_as_percent_of_the_mean_size": 18.2, "mean_absolute_difference_in_changes_between_members_as_percent_of_their_mean_size": 5.4}, "PBEsol against r²SCAN+rVV10": {"on_each_member's_sign": {"agree": 3, "disagree": 0}, "on_each_pair's_order": {"agree": 3, "disagree": 0}, "mean_difference": 5.0, "mean_absolute_difference_as_percent_of_the_mean_size": 15.7, "mean_absolute_difference_in_changes_between_members_as_percent_of_their_mean_size": 11.1}, "LDA against r²SCAN+rVV10": {"on_each_member's_sign": {"agree": 3, "disagree": 0}, "on_each_pair's_order": {"agree": 3, "disagree": 0}, "mean_difference": -3.37, "mean_absolute_difference_as_percent_of_the_mean_size": 10.6, "mean_absolute_difference_in_changes_between_members_as_percent_of_their_mean_size": 15.3}, "HSE06 against r²SCAN+rVV10": {"on_each_member's_sign": {"agree": 3, "disagree": 0}, "on_each_pair's_order": {"agree": 3, "disagree": 0}, "mean_difference": 3.3, "mean_absolute_difference_as_percent_of_the_mean_size": 12.3, "mean_absolute_difference_in_changes_between_members_as_percent_of_their_mean_size": 28.0}}}, {"quantity": "the polar phase's gap, in eV", "methods_and_checks": ["DFT, from structures that the learned potential PET-MAD proposed. Each semilocal functional has its own relaxations, and any other method is a single point on those of r²SCAN+rVV10. The gap counts a defect's level. The nearest checks against measurements follow. The HSE06 gap, against a film of Hf0.5Zr0.5O2: 6% too high on 1 value (mark 10%). This met our marks."], "members": [{"member": "Hf0.5Zr0.5O2", "note": "Its own record lists a doubt. The cell that is listed as the polar phase is strongly distorted, and lies 28% of the way to the tetragonal phase.", "r²SCAN+rVV10": 2.34, "r²SCAN": 2.41, "PBEsol": 2.06, "LDA": 1.77, "HSE06": 3.53}, {"member": "HfO2", "r²SCAN+rVV10": 2.21, "r²SCAN": 2.33, "PBEsol": 1.92, "LDA": 1.72, "HSE06": 3.38}, {"member": "ZrO2", "note": "Its own record lists a doubt. The cell that is listed as the polar phase is strongly distorted, and lies 28% of the way to the tetragonal phase.", "r²SCAN+rVV10": 2.37, "r²SCAN": 2.44, "PBEsol": 2.03, "LDA": 1.85, "HSE06": 3.53}], "agreement": {"margin": 0.03, "all methods": {"on_each_member's_sign": {"agree": 3, "disagree": 0}, "on_each_pair's_order": {"agree": 2, "disagree": 0, "too_close_to_tell": 1}}, "r²SCAN against r²SCAN+rVV10": {"on_each_member's_sign": {"agree": 3, "disagree": 0}, "on_each_pair's_order": {"agree": 2, "disagree": 0, "too_close_to_tell": 1}, "mean_difference": 0.0867, "mean_absolute_difference_as_percent_of_the_mean_size": 3.8, "mean_absolute_difference_in_changes_between_members_as_percent_of_their_mean_size": 31.3}, "PBEsol against r²SCAN+rVV10": {"on_each_member's_sign": {"agree": 3, "disagree": 0}, "on_each_pair's_order": {"agree": 2, "disagree": 0, "too_close_to_tell": 1}, "mean_difference": -0.303, "mean_absolute_difference_as_percent_of_the_mean_size": 13.2, "mean_absolute_difference_in_changes_between_members_as_percent_of_their_mean_size": 37.5}, "LDA against r²SCAN+rVV10": {"on_each_member's_sign": {"agree": 3, "disagree": 0}, "on_each_pair's_order": {"agree": 2, "disagree": 0, "too_close_to_tell": 1}, "mean_difference": -0.527, "mean_absolute_difference_as_percent_of_the_mean_size": 22.8, "mean_absolute_difference_in_changes_between_members_as_percent_of_their_mean_size": 50.0}, "HSE06 against r²SCAN+rVV10": {"on_each_member's_sign": {"agree": 3, "disagree": 0}, "on_each_pair's_order": {"agree": 2, "disagree": 0, "too_close_to_tell": 1}, "mean_difference": 1.17, "mean_absolute_difference_as_percent_of_the_mean_size": 50.9, "mean_absolute_difference_in_changes_between_members_as_percent_of_their_mean_size": 18.8}}}, {"quantity": "the barrier to uniform reversal by the tetragonal structure, in meV per formula unit", "methods_and_checks": ["DFT, from structures that the learned potential PET-MAD proposed. Each semilocal functional has its own relaxations, and any other method is a single point on those of r²SCAN+rVV10. A barrier is its top over the starting state, so it leaves out the larger climb from any lower structure on the way. Barriers have no measured values. The nearest checks against measurements follow, for r²SCAN+rVV10. The steepest slope of a uniform reversal's energy against its polarisation, on the route where it's least, against the coercive fields along c of (111) HfO2 films with Ce, Y or Zr: 7.7 times as large on 5 values (mark 50%). This missed our marks. Films switch by nuclei and moving walls."], "members": [{"member": "Hf0.5Zr0.5O2", "note": "Its own record lists a doubt. The cell that is listed as the polar phase is strongly distorted, and lies 28% of the way to the tetragonal phase.", "r²SCAN+rVV10": 30.2, "r²SCAN": 38.2, "PBEsol": 29.1, "LDA": 25.1, "HSE06": 37.6}, {"member": "HfO2", "r²SCAN+rVV10": 45.1, "r²SCAN": 51.3, "PBEsol": 42.9, "LDA": 44.1, "HSE06": 47.8}, {"member": "ZrO2", "note": "Its own record lists a doubt. The cell that is listed as the polar phase is strongly distorted, and lies 28% of the way to the tetragonal phase.", "r²SCAN+rVV10": 19.6, "r²SCAN": 21.0, "PBEsol": 20.2, "LDA": 18.8, "HSE06": 22.3}], "agreement": {"margin": 2.0, "all methods": {"on_each_member's_sign": {"agree": 3, "disagree": 0}, "on_each_pair's_order": {"agree": 3, "disagree": 0}}, "r²SCAN against r²SCAN+rVV10": {"on_each_member's_sign": {"agree": 3, "disagree": 0}, "on_each_pair's_order": {"agree": 3, "disagree": 0}, "mean_difference": 5.2, "mean_absolute_difference_as_percent_of_the_mean_size": 16.4, "mean_absolute_difference_in_changes_between_members_as_percent_of_their_mean_size": 25.9}, "PBEsol against r²SCAN+rVV10": {"on_each_member's_sign": {"agree": 3, "disagree": 0}, "on_each_pair's_order": {"agree": 3, "disagree": 0}, "mean_difference": -0.9, "mean_absolute_difference_as_percent_of_the_mean_size": 4.1, "mean_absolute_difference_in_changes_between_members_as_percent_of_their_mean_size": 11.0}, "LDA against r²SCAN+rVV10": {"on_each_member's_sign": {"agree": 3, "disagree": 0}, "on_each_pair's_order": {"agree": 3, "disagree": 0}, "mean_difference": -2.3, "mean_absolute_difference_as_percent_of_the_mean_size": 7.3, "mean_absolute_difference_in_changes_between_members_as_percent_of_their_mean_size": 16.9}, "HSE06 against r²SCAN+rVV10": {"on_each_member's_sign": {"agree": 3, "disagree": 0}, "on_each_pair's_order": {"agree": 3, "disagree": 0}, "mean_difference": 4.27, "mean_absolute_difference_as_percent_of_the_mean_size": 13.5, "mean_absolute_difference_in_changes_between_members_as_percent_of_their_mean_size": 18.4}}}, {"quantity": "the barrier to uniform reversal across the cation planes, in meV per formula unit", "methods_and_checks": ["DFT, from structures that the learned potential PET-MAD proposed. Each semilocal functional has its own relaxations, and any other method is a single point on those of r²SCAN+rVV10. A barrier is its top over the starting state, so it leaves out the larger climb from any lower structure on the way. Barriers have no measured values. The nearest checks against measurements follow, for r²SCAN+rVV10. The steepest slope of a uniform reversal's energy against its polarisation, on the route where it's least, against the coercive fields along c of (111) HfO2 films with Ce, Y or Zr: 7.7 times as large on 5 values (mark 50%). This missed our marks. Films switch by nuclei and moving walls."], "members": [{"member": "Hf0.5Zr0.5O2", "note": "Its own record lists a doubt. The cell that is listed as the polar phase is strongly distorted, and lies 28% of the way to the tetragonal phase.", "r²SCAN+rVV10": 107.7, "r²SCAN": 127.6, "PBEsol": 107.5, "LDA": 95.4, "HSE06": 150.2}, {"member": "HfO2", "r²SCAN+rVV10": 120.4, "r²SCAN": 140.9, "PBEsol": 119.8, "LDA": 108.2, "HSE06": 159.7}, {"member": "ZrO2", "note": "Its own record lists a doubt. The cell that is listed as the polar phase is strongly distorted, and lies 28% of the way to the tetragonal phase.", "r²SCAN+rVV10": 98.4, "r²SCAN": 117.4, "PBEsol": 98.6, "LDA": 87.7, "HSE06": 140.5}], "agreement": {"margin": 2.0, "all methods": {"on_each_member's_sign": {"agree": 3, "disagree": 0}, "on_each_pair's_order": {"agree": 3, "disagree": 0}}, "r²SCAN against r²SCAN+rVV10": {"on_each_member's_sign": {"agree": 3, "disagree": 0}, "on_each_pair's_order": {"agree": 3, "disagree": 0}, "mean_difference": 19.8, "mean_absolute_difference_as_percent_of_the_mean_size": 18.2, "mean_absolute_difference_in_changes_between_members_as_percent_of_their_mean_size": 6.8}, "PBEsol against r²SCAN+rVV10": {"on_each_member's_sign": {"agree": 3, "disagree": 0}, "on_each_pair's_order": {"agree": 3, "disagree": 0}, "mean_difference": -0.2, "mean_absolute_difference_as_percent_of_the_mean_size": 0.3, "mean_absolute_difference_in_changes_between_members_as_percent_of_their_mean_size": 3.6}, "LDA against r²SCAN+rVV10": {"on_each_member's_sign": {"agree": 3, "disagree": 0}, "on_each_pair's_order": {"agree": 3, "disagree": 0}, "mean_difference": -11.7, "mean_absolute_difference_as_percent_of_the_mean_size": 10.8, "mean_absolute_difference_in_changes_between_members_as_percent_of_their_mean_size": 7.3}, "HSE06 against r²SCAN+rVV10": {"on_each_member's_sign": {"agree": 3, "disagree": 0}, "on_each_pair's_order": {"agree": 3, "disagree": 0}, "mean_difference": 41.3, "mean_absolute_difference_as_percent_of_the_mean_size": 37.9, "mean_absolute_difference_in_changes_between_members_as_percent_of_their_mean_size": 14.5}}}, {"quantity": "the barrier on the lowest free path found, in meV per formula unit", "methods_and_checks": ["DFT, from structures that the learned potential PET-MAD proposed. Each semilocal functional has its own relaxations, and any other method is a single point on those of r²SCAN+rVV10. A barrier is its top over the starting state, so it leaves out the larger climb from any lower structure on the way. On a free path the rows of atoms needn't reverse in step, so its barrier depends on the cell's size. The main method is r²SCAN+rVV10. The other methods have only the saddle that is highest in the main one. Barriers have no measured values. The nearest checks against measurements follow, for r²SCAN+rVV10. The steepest slope of a uniform reversal's energy against its polarisation, on the route where it's least, against the coercive fields along c of (111) HfO2 films with Ce, Y or Zr: 7.7 times as large on 5 values (mark 50%). This missed our marks. Films switch by nuclei and moving walls."], "members": [{"member": "Hf0.5Zr0.5O2", "note": "Its own record lists a doubt. The cell that is listed as the polar phase is strongly distorted, and lies 28% of the way to the tetragonal phase. In PET-MAD the free path passes through a structure 32 meV per formula unit below both polar states. The barrier that is given counts from the start, and the climb out of that structure is larger.", "r²SCAN+rVV10": 15.2, "r²SCAN": 15.3, "PBEsol": 15.1, "LDA": 15.2, "HSE06": 14.7}, {"member": "HfO2", "note": "Its own record lists a doubt. In PET-MAD the free path passes through a structure 25 meV per formula unit below both polar states. The barrier that is given counts from the start, and the climb out of that structure is larger.", "r²SCAN": 21.3, "PBEsol": 22.6, "LDA": 26.2, "HSE06": 17.9}, {"member": "ZrO2", "note": "Its own record lists a doubt. The cell that is listed as the polar phase is strongly distorted, and lies 28% of the way to the tetragonal phase. In PET-MAD the free path passes through a structure 41 meV per formula unit below both polar states. The barrier that is given counts from the start, and the climb out of that structure is larger.", "r²SCAN+rVV10": 12.5, "r²SCAN": 12.2, "PBEsol": 12.8, "LDA": 13.6, "HSE06": 11.8}]}, {"quantity": "the polarisation that reverses by the tetragonal structure, in μC/cm²", "methods_and_checks": ["DFT, from structures that the learned potential PET-MAD proposed. Each semilocal functional has its own relaxations, and any other method is a single point on those of r²SCAN+rVV10. The nearest checks against measurements follow, for r²SCAN+rVV10. The polarisation by the tetragonal route, against spontaneous ones inferred from Y-doped HfO2 films: 12% off on 3 values (mark 20%). This met our marks. That polarisation, against √3 times the remanent one of (111) HfO2 films with Ce, Y or Zr: 2.1 times as large on 5 values (mark 20%); the changes are 46% off; 2 of 2 go the right way. This missed our marks. A remanent value counts only the part of a film that is polar and switches."], "members": [{"member": "Hf0.5Zr0.5O2", "note": "Its own record lists a doubt. The cell that is listed as the polar phase is strongly distorted, and lies 28% of the way to the tetragonal phase.", "r²SCAN+rVV10": 36.8, "r²SCAN": 33.7, "PBEsol": 37.8, "LDA": 45.1}, {"member": "HfO2", "r²SCAN+rVV10": 40.3, "r²SCAN": 35.6, "PBEsol": 41.7, "LDA": 46.7}, {"member": "ZrO2", "note": "Its own record lists a doubt. The cell that is listed as the polar phase is strongly distorted, and lies 28% of the way to the tetragonal phase.", "r²SCAN+rVV10": 37.0, "r²SCAN": 33.8, "PBEsol": 39.5, "LDA": 44.0}], "agreement": {"margin": 0.3, "all methods": {"on_each_member's_sign": {"agree": 3, "disagree": 0}, "on_each_pair's_order": {"agree": 2, "disagree": 1}}, "r²SCAN against r²SCAN+rVV10": {"on_each_member's_sign": {"agree": 3, "disagree": 0}, "on_each_pair's_order": {"agree": 2, "disagree": 0, "too_close_to_tell": 1}, "mean_difference": -3.67, "mean_absolute_difference_as_percent_of_the_mean_size": 9.6, "mean_absolute_difference_in_changes_between_members_as_percent_of_their_mean_size": 45.7}, "PBEsol against r²SCAN+rVV10": {"on_each_member's_sign": {"agree": 3, "disagree": 0}, "on_each_pair's_order": {"agree": 2, "disagree": 0, "too_close_to_tell": 1}, "mean_difference": 1.63, "mean_absolute_difference_as_percent_of_the_mean_size": 4.3, "mean_absolute_difference_in_changes_between_members_as_percent_of_their_mean_size": 42.9}, "LDA against r²SCAN+rVV10": {"on_each_member's_sign": {"agree": 3, "disagree": 0}, "on_each_pair's_order": {"agree": 2, "disagree": 0, "too_close_to_tell": 1}, "mean_difference": 7.23, "mean_absolute_difference_as_percent_of_the_mean_size": 19.0, "mean_absolute_difference_in_changes_between_members_as_percent_of_their_mean_size": 54.3}}}, {"quantity": "the polarisation that reverses across the cation planes, in μC/cm²", "methods_and_checks": ["DFT, from structures that the learned potential PET-MAD proposed. Each semilocal functional has its own relaxations, and any other method is a single point on those of r²SCAN+rVV10. The nearest checks against measurements follow, for r²SCAN+rVV10. The polarisation by the tetragonal route, against spontaneous ones inferred from Y-doped HfO2 films: 12% off on 3 values (mark 20%). This met our marks. That polarisation, against √3 times the remanent one of (111) HfO2 films with Ce, Y or Zr: 2.1 times as large on 5 values (mark 20%); the changes are 46% off; 2 of 2 go the right way. This missed our marks. A remanent value counts only the part of a film that is polar and switches."], "members": [{"member": "Hf0.5Zr0.5O2", "note": "Its own record lists a doubt. The cell that is listed as the polar phase is strongly distorted, and lies 28% of the way to the tetragonal phase.", "r²SCAN+rVV10": 82.0, "r²SCAN": 84.2, "PBEsol": 81.5, "LDA": 77.1}, {"member": "HfO2", "r²SCAN+rVV10": 80.2, "r²SCAN": 83.6, "PBEsol": 79.1, "LDA": 76.8}, {"member": "ZrO2", "note": "Its own record lists a doubt. The cell that is listed as the polar phase is strongly distorted, and lies 28% of the way to the tetragonal phase.", "r²SCAN+rVV10": 81.9, "r²SCAN": 84.2, "PBEsol": 80.1, "LDA": 78.1}], "agreement": {"margin": 0.3, "all methods": {"on_each_member's_sign": {"agree": 3, "disagree": 0}, "on_each_pair's_order": {"agree": 1, "disagree": 1, "too_close_to_tell": 1}}, "r²SCAN against r²SCAN+rVV10": {"on_each_member's_sign": {"agree": 3, "disagree": 0}, "on_each_pair's_order": {"agree": 2, "disagree": 0, "too_close_to_tell": 1}, "mean_difference": 2.63, "mean_absolute_difference_as_percent_of_the_mean_size": 3.2, "mean_absolute_difference_in_changes_between_members_as_percent_of_their_mean_size": 66.7}, "PBEsol against r²SCAN+rVV10": {"on_each_member's_sign": {"agree": 3, "disagree": 0}, "on_each_pair's_order": {"agree": 2, "disagree": 0, "too_close_to_tell": 1}, "mean_difference": -1.13, "mean_absolute_difference_as_percent_of_the_mean_size": 1.4, "mean_absolute_difference_in_changes_between_members_as_percent_of_their_mean_size": 72.2}, "LDA against r²SCAN+rVV10": {"on_each_member's_sign": {"agree": 3, "disagree": 0}, "on_each_pair's_order": {"agree": 1, "disagree": 0, "too_close_to_tell": 2}, "mean_difference": -4.03, "mean_absolute_difference_as_percent_of_the_mean_size": 5.0, "mean_absolute_difference_in_changes_between_members_as_percent_of_their_mean_size": 83.3}}}]}